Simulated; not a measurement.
{"formula": "ScAl3C3", "space_group": "P6_3/mmc", "property": "spin–orbit splittings at the band edges", "method": {"name": "r²SCAN with spin–orbit coupling", "program": "dft", "known_error": "In our tests on 11 semiconductors with no atom heavier than tellurium, r²SCAN's split-off energies were typically 5% under the measured ones (in Carrier and Wei, arXiv:cond-mat/0403409), while its gaps are usually too narrow, and its spin splittings have had only one test against measurement (Sakano et al., arXiv:1205.3005)."}, "notes": ["The bands, and so the gap, were made self-consistent with spin–orbit coupling, with no atom moved.", "The crystal has an inversion, which with time reversal keeps every level twofold, so no band's spins are split.", "The remaining notes are on the crystal's structure and ground state.", "In an intermetallic compound, boride, carbide or silicide of a transition metal, the gap in r²SCAN can be too wide as well as too narrow."], "values": {"r²SCAN_gap_without_the_coupling_eV": 0.29, "r²SCAN_gap_with_the_coupling_eV": 0.29, "valence_top_at": "Γ", "conduction_bottom_at": "M", "valence_spin_splitting_meV": 0, "valence_spin_splitting_coefficient_α_eV_Å": 0, "conduction_spin_splitting_meV": 0, "conduction_spin_splitting_coefficient_α_eV_Å": 0}, "structure": {"cell": {"a": 3.346, "c": 16.722}, "sites": [["Sc", "2a", 0, 0, 0], ["Al", "2c", "1/3", "2/3", 0.25], ["Al", "4f", "1/3", "2/3", 0.6295], ["C", "2d", "1/3", "2/3", 0.75], ["C", "4f", "1/3", "2/3", 0.0869]], "relaxed_in": "r²SCAN", "starting_structure": "a measured one from the Crystallography Open Database"}, "ground_state": {"method": "r²SCAN", "program": "dft", "energy_above_hull_meV_per_atom": 0, "magnetic_order": "none"}, "notes_on_the_results": {"notes": ["Without the coupling, neither edge is a threefold level that lies clear of the other bands, so no split-off energy is given."]}, "run_times": {"this_property": ["r²SCAN+SOC single point with band energies (14 atoms, 128 k-points, with a search for the band edges): 32 s on 16 vCPUs (AMD EPYC)."]}}